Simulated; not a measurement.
{"formula": "C7H4Cl4FGaO", "space_group": "P2_1/m", "property": "band gap", "method": {"name": "HSE06, without phonons or spin–orbit coupling, but for the values that name the coupling", "program": "dft", "known_error": ""}, "notes": ["Coordinates of k are in the reciprocal axes of the conventional cell."], "structure": {"cell": {"a": 8.857, "b": 6.897, "c": 9.212, "beta": 98.03}, "sites": [["Ga", "2e", 0.0321, 0.25, 0.3299], ["H", "2e", 0.1549, 0.25, 0.7782], ["H", "2e", 0.2622, 0.25, 0.043], ["H", "2e", 0.6112, 0.25, 0.6635], ["H", "2e", 0.7152, 0.25, 0.9278], ["C", "2e", 0.2769, 0.25, 0.8114], ["C", "2e", 0.3048, 0.25, 0.5533], ["C", "2e", 0.3354, 0.25, 0.9581], ["C", "2e", 0.3753, 0.25, 0.7038], ["C", "2e", 0.4929, 0.25, 0.9947], ["C", "2e", 0.5343, 0.25, 0.7451], ["C", "2e", 0.5936, 0.25, 0.8919], ["O", "2e", 0.1648, 0.25, 0.5184], ["Cl", "2e", 0.4206, 0.25, 0.4168], ["Cl", "2e", 0.814, 0.25, 0.4062], ["Cl", "4f", 0.0868, 0.5064, 0.2164], ["F", "2e", 0.5516, 0.25, 0.1362]], "relaxed_in": "r²SCAN+rVV10", "starting_structure": "a measured one from the Crystallography Open Database"}, "values": {"band_gap_eV": 3.72, "gap_type": "indirect", "valence_top_at": "zone-boundary point k = (0.5, 0, −0.5)", "conduction_bottom_at": "Γ", "least_direct_gap_eV": 3.78, "least_direct_gap_at": "Γ", "band_gap_with_spin_orbit_eV": 3.72}, "ground_state": {"method": "r²SCAN+rVV10", "program": "dft", "energy_above_hull_meV_per_atom": 194, "band_gap_eV": 2.99, "magnetic_order": "none"}, "notes_on_the_results": {"notes": ["Spin–orbit coupling doesn't change the gap in r²SCAN on this structure, and so is taken not to change HSE06's."]}, "run_times": {"this_property": ["HSE06 single point (36 atoms, 16 k-points): 19 s on 32 vCPUs (AMD EPYC).", "r²SCAN single point (36 atoms, 16 k-points): 11 s on 4 vCPUs (AMD EPYC).", "r²SCAN single point (36 atoms, 72 k-points): 10 s on 16 vCPUs (AMD EPYC).", "r²SCAN single point with band energies, 2 runs (36 atoms, 16 k-points): 12 s (bands at 26 k-points) and 20 s (bands at 69 k-points) on 16 vCPUs (AMD EPYC).", "r²SCAN+SOC single point with band energies (36 atoms, 16 k-points, with a search for the band edges over many further k-points): 18 s on 16 vCPUs (AMD EPYC).", "Together these used 27 vCPU-minutes.", "Of these, the runs added for a study of the band edges with spin–orbit coupling (methods run: r²SCAN, r²SCAN+SOC) used 17 vCPU-minutes.", "A calculation may also rest on runs that weren't added for it."]}}